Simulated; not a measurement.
{"formula": "TaVP", "space_group": "P-62m", "property": "relaxed structure and formation energy", "method": {"name": "r²SCAN", "program": "dft", "known_error": "On compounds other than oxides and halides in our tests, it missed measured formation enthalpies by 0.06 eV per atom and volumes by 1.6% on average. Its competing phases and elements may have used any of our builds. Put on one zero, their energies agreed within 0.13 meV per atom in nine of ten, but about one magnetic run in fifty ended in another state."}, "notes": ["A learned potential took the relaxation's first steps, and DFT finished it. No distortion of lower symmetry was looked for, except any that an order of spins or orbitals brings, so the crystal may be unstable against one.", "The values with spin–orbit coupling rest on a further run, with no atom moved. All the others leave it out.", "The hull is built from a list of measured and predicted phases of these elements, in the same method. Most of those were relaxed by a learned potential and then loosely by DFT, which in a few left the potential's cell as it was.", "In our tests the cohesive energies of 22 transition metals missed by 0.4 eV per atom on average, and a compound carries its elements' errors in proportion.", "The states at the Fermi level are averaged over about 0.1 eV.", "A label such as P1 counts that element's sites, in the structure's order.", "The formation energy is relative to bcc Ta, bcc V and black P (measured enthalpies usually start from red P or else from white P, which lies higher)."], "values": {"formation_energy_eV_per_atom": -0.892, "energy_above_hull_meV_per_atom": 22, "cohesive_energy_eV_per_atom": 6.23, "band_gap_eV": 0.0, "states_at_fermi_level_per_eV_per_atom": 0.42, "unenhanced_sommerfeld_coefficient_mJ_per_K2_per_mol_of_atoms": 0.99, "density_g_per_cm3": 10.59, "volume_Å3_per_atom": 13.74, "magnetic_order": "none", "formation_energy_with_spin_orbit_eV_per_atom": -0.889, "band_gap_with_spin_orbit_eV": 0.0, "states_at_fermi_level_with_spin_orbit_per_eV_per_atom": 0.43, "dimensions_of_bonding": 3, "is_polar": false, "nearest_neighbours_Å": {"V–P": 2.35, "Ta–P": 2.59}, "neighbours": {"Ta": "5 P (4 at 2.59 and 1 at 2.66 Å), 6 V (2 at 2.79 and 4 at 2.86 Å) and 6 Ta (2 at 3.32 and 4 at 3.45 Å)", "V": "4 P (2 at 2.35 and 2 at 2.49 Å), 6 Ta (2 at 2.79 and 4 at 2.86 Å) and 4 V (2 at 2.87 and 2 at 3.32 Å) [VP₄ tetrahedron, angles 90 to 117°]", "P1": "6 V at 2.35 Å and 3 Ta at 2.66 Å [PV₆Ta₃ tricapped trigonal prism]", "P2": "3 V at 2.49 Å and 6 Ta at 2.59 Å"}, "lowest_mixture_of_other_formulas": [{"formula": "TaV2P", "space_group": "Cmcm", "share_of_atoms": 0.667, "formation_energy_eV_per_atom": -0.774, "structure_is_from": "Alexandria"}, {"formula": "TaP", "space_group": "I4_1md", "share_of_atoms": 0.333, "formation_energy_eV_per_atom": -1.028, "structure_is_from": "the Materials Project"}], "energy_above_that_mixture_meV_per_atom": -32}, "structure": {"cell": {"a": 6.557, "c": 3.322}, "sites": [["Ta", "3f", 0.4054, 0, 0], ["V", "3g", 0.7469, 0, 0.5], ["P", "1a", 0, 0, 0], ["P", "2d", "1/3", "2/3", 0.5]], "relaxed_in": "r²SCAN", "before_relaxation": {"source": "a calculated one from the Open Quantum Materials Database", "space_group": "P-62m", "cell": {"a": 6.59, "c": 3.33}, "sites": [["Ta", "3f", 0.4048, 0, 0], ["V", "3g", 0.7469, 0, 0.5], ["P", "1a", 0, 0, 0], ["P", "2d", "1/3", "2/3", 0.5]]}}, "notes_on_the_results": {"notes": ["Through its 5 P, Ta shares edges with 6 Ta and 6 V, and corners with 10 Ta (Ta–P–Ta 120 to 135°) and 6 V. Through its 4 P, V shares edges with 6 Ta and 2 V, and corners with 6 Ta and 10 V (V–P–V 90 to 139°).", "The crystal lies 22 meV per atom above another structure of this formula, one from the Materials Project in space group Pnma. That structure has a formation energy of −0.913 eV per atom and 13.8 Å³ per atom, and is listed with 12 atoms in its primitive cell. On its own mesh of k-points, that structure's gap is zero in r²SCAN.", "No lower state came from starting with parallel or opposed spins."]}, "run_times": {"relaxation_and_ground_state": ["The learned potential PET-OMat, first guess at the structure, which DFT may not use (9 atoms): 9 s on 4 vCPUs (AMD EPYC).", "r²SCAN single point, 11 runs: from 7 s (9 atoms, 297 k-points, light settings) to 32 s (18 atoms, 162 k-points, spin-polarised, light settings) on 4 vCPUs, summing to 2.6 min.", "r²SCAN single point, 3 runs (18 atoms, spin-polarised, light settings): from 13 s (198 k-points) to 35 s (216 k-points) on 16 vCPUs, summing to 63 s.", "r²SCAN relaxation (9 atoms, 396 k-points, 6 steps): 25 s on 4 vCPUs (Intel Xeon).", "r²SCAN single point with band energies (9 atoms, 432 k-points, bands at 162 k-points): 50 s on 4 vCPUs (Intel Xeon).", "r²SCAN single point with density of states (9 atoms, 225 k-points, 1,800-point k-mesh for the density of states): 31 s on 4 vCPUs (Intel Xeon).", "r²SCAN+SOC single point with density of states (9 atoms, 225 k-points, 1,800-point k-mesh for the density of states): 16 s on 16 vCPUs (AMD EPYC).", "Together these used 39 vCPU-minutes."]}}